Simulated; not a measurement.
{"formula": "Sr2NF", "space_group": "Fd-3m", "property": "elastic stiffness", "method": {"name": "r²SCAN, from the stresses under strains of about 1% with the atoms relaxed, at 0 K", "program": "dft", "known_error": "In our tests of r²SCAN on semiconductors and insulators without moments, the bulk modulus was typically 6% from the measured one (167 crystals), and the shear modulus 4%, mostly too high (57)."}, "notes": ["The constants are the independent ones, in Voigt's notation.", "The first three moduli are a polycrystal's, as Hill's means of Reuss's and Voigt's bounds, and they give the sound speeds and the Debye temperature. The hydrostatic bulk modulus is a single crystal's, in the limit of zero pressure. The minimum conductivity is Cahill's estimate of what vibrations alone would carry in the same solid fully disordered, at high temperature, and isn't the crystal's.", "An elastically stable crystal can still have unstable vibrations.", "The remaining notes are on the crystal's structure and ground state.", "The gap in r²SCAN is typically 20 to 30% too narrow, by our tests."], "structure": {"origin_choice": 2, "cell": {"a": 10.643}, "sites": [["Sr", "32e", 0.2411, 0.2411, 0.2411], ["N", "16c", 0, 0, 0], ["F", "16d", 0.5, 0.5, 0.5]], "relaxed_in": "r²SCAN", "starting_structure": "a calculated one from the Open Quantum Materials Database"}, "values": {"bulk_modulus_GPa": 62.1, "shear_modulus_GPa": 39.1, "young_modulus_GPa": 97.0, "poisson_ratio": 0.24, "elastically_stable": true, "elastic_constants_GPa": {"C11": 110, "C12": 38.0, "C44": 41.3}, "density_g_per_cm3": 4.59, "hydrostatic_bulk_modulus_GPa": 62.1, "bulk_modulus_bounds_GPa": [62.1, 62.1], "shear_modulus_bounds_GPa": [39.1, 39.2], "universal_anisotropy_index": 0.02, "bulk_over_shear_modulus": 1.59, "young_moduli_along_x_y_z_GPa": [90.7, 90.7, 90.7], "linear_compressibilities_along_x_y_z_per_TPa": [5.37, 5.37, 5.37], "longitudinal_sound_speed_km_per_s": 4.99, "transverse_sound_speed_km_per_s": 2.92, "mean_sound_speed_km_per_s": 3.24, "debye_temperature_K": 362, "minimum_lattice_thermal_conductivity_W_per_m_K": 0.85}, "ground_state": {"method": "r²SCAN", "program": "dft", "energy_above_hull_meV_per_atom": 0, "magnetic_order": "none"}, "run_times": {"this_property": ["r²SCAN relaxation in a fixed cell for the elastic constants, 2 runs (16 atoms, 4×4×4 k-mesh, 4 steps): 20 to 25 s each on 16 vCPUs (AMD EPYC)."]}}